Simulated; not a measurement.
{"formula": "AcAgSeS", "space_group": "R-3m", "property": "effective masses", "method": {"name": "r²SCAN+rVV10 without spin–orbit coupling or phonons, as the bare bands' conductivity masses, averaged over each edge's carriers at 300 K", "program": "The DFT code and BoltzTraP2 26.3.1", "known_error": "In our tests against HSE06 with spin–orbit coupling, r²SCAN's mean masses were 8% off for the electrons of 12 semiconductors and 13% off for the holes of nine, which were mostly too light."}, "notes": ["A carrier's mass is the harmonic mean over directions.", "The distance to the next band is the least at one k-point, among the states within 0.1 eV of the edge.", "Spin–orbit coupling on its heavy atoms can change the masses markedly.", "Coordinates of k are in the reciprocal axes of the conventional cell.", "The remaining notes are on the crystal's structure and ground state.", "r²SCAN+rVV10 puts Cu's and Ag's filled d levels too high, so such a compound's gap is typically 0.6 to 1.1 eV too narrow, and can close."], "caution": "Some of these results are doubtful; see the notes after them.", "structure": {"cell": {"a": 4.703, "c": 33.836}, "sites": [["Ag", "6c", 0, 0, 0.1949], ["Ac", "6c", 0, 0, 0.3921], ["Se", "6c", 0, 0, 0.1147], ["S", "6c", 0, 0, 0.3022]], "relaxed_in": "r²SCAN+rVV10", "starting_structure": "a calculated one from the Alexandria database"}, "values": {"electron_mass_mₑ": 0.35, "electron_masses_by_direction_mₑ": {"in the ab plane": 0.3, "along c": 0.55}, "electron_density_of_states_mass_mₑ": 0.34, "effective_density_of_conduction_states_at_300_K_per_cm3": 5e+18, "conduction_bottom_at": "Γ", "distance_to_the_next_conduction_band_eV": 0.53, "hole_mass_mₑ": 1.6, "hole_masses_by_direction_mₑ": {"in the ab plane": 1.6, "along c": 1.6}, "hole_density_of_states_mass_mₑ": 4.3, "effective_density_of_valence_states_at_300_K_per_cm3": 2.3e+20, "valence_top_at": "near k = (0.13, 0, 1.17)", "distance_to_the_next_valence_band_eV": 0.0}, "ground_state": {"method": "r²SCAN+rVV10", "program": "dft", "energy_above_hull_meV_per_atom": 64, "magnetic_order": "none"}, "notes_on_the_results": {"notes": ["With spin–orbit coupling the valence top is at Γ, so the holes' masses may differ from these."]}, "run_times": {"this_property": ["r²SCAN+rVV10 single point with band energies, 3 runs (8 atoms, 49 k-points): from 28 s (bands at 12 k-points) to 45 s (bands at 42 k-points) on 4 vCPUs (Intel Xeon), summing to 1.7 min.", "r²SCAN+rVV10 single point with band energies, 4 runs (8 atoms, 49 k-points): from 23 s (bands at 253 k-points) to 30 s (bands at 320 k-points) on 16 vCPUs (Intel Xeon), summing to 1.8 min.", "BoltzTraP2, band interpolation and Boltzmann transport (8 atoms, 6 bands, 476 irreducible k-points): 19 s on 4 vCPUs (AMD EPYC).", "Together these used 36 vCPU-minutes."]}}